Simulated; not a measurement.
{"formula": "Li3Sm2TmSe6", "space_group": "C2/m", "property": "refractive index and optical absorption", "method": {"name": "r²SCAN by independent particles, moved to HSE06's gap, without excitons, local fields, phonons or spin–orbit coupling", "program": "our DFT code", "known_error": "We have no test with 4f electrons held in the core, and in our tests on 54 other crystals with direct gaps over 1.2 eV, it missed the refractive index measured below the gap by 3% on average."}, "notes": ["The 4f electrons of Sm and Tm are held in the core, so every transition from or to them is missing, and the real crystal can absorb light below these onsets.", "The onsets share the error of HSE06's gap. In our tests on six semiconductors with 4f electrons in the core, HSE06's gap was narrower than the measured one, mostly an edge of absorption, by 0.35 eV on average and by up to 0.6.", "Coordinates of k are in the reciprocal axes of the conventional cell.", "The remaining notes are on the crystal's structure and ground state.", "Sm and Tm are calculated as trivalent, with their 4f electrons held in the core, so those moments and levels are left out. Their PAW files are pslibrary's, regenerated with an added f projector that was set by agreement with VASP.", "Sm's empty 4f level may really lie below the conduction band, and narrow the gap. Tm's empty 4f level may really lie below the conduction band, and narrow the gap.", "The gap in r²SCAN is typically 20 to 30% too narrow, by our tests."], "caution": "Some of these results are doubtful; see the notes after them.", "structure": {"cell": {"a": 7.095, "b": 12.293, "c": 6.918, "beta": 109.93}, "sites": [["Li", "2a", 0, 0, 0], ["Li", "4g", 0, 0.3367, 0], ["Sm", "4h", 0, 0.1669, 0.5], ["Tm", "2d", 0, 0.5, 0.5], ["Se", "4i", 0.259, 0, 0.7517], ["Se", "8j", 0.2466, 0.3377, 0.7535]], "relaxed_in": "r²SCAN", "starting_structure": "a calculated one from the Alexandria database"}, "values": {"refractive_index_at_long_wavelengths": 2.48, "electronic_permittivity": 6.15, "refractive_index_at_589_nm": 2.66, "refractive_index_at_589_nm_by_polarisation": {"perpendicular to the ab plane": 2.56, "along a": 2.71, "along b": 2.71}, "birefringence_at_long_wavelengths": 0.112, "birefringence_at_589_nm": 0.153, "abbe_number": null, "onset_of_direct_absorption_at_1_per_μm_eV": 3.37, "onset_above_band_gap_eV": 1.09, "onset_of_direct_absorption_at_10_per_μm_eV": 3.44, "direct_absorption_at_589_nm_per_μm": 0, "efficiency_of_an_ideal_solar_cell_0.5_μm_thick_by_direct_absorption_percent": 1.5}, "ground_state": {"method": "r²SCAN", "program": "our DFT code", "energy_above_hull_meV_per_atom": 3, "magnetic_order_without_4f_moments": "none"}, "notes_on_the_results": {"notes": ["Every transition is moved up by 0.44 eV, which makes the least direct gap 2.84 eV, as in HSE06. The band gap in HSE06 is 2.28 eV, and without phonons nothing is absorbed between the two.", "The transition across r²SCAN's least direct gap, at the zone-boundary point k = (0.5, 0.5, −0.5), is forbidden or nearly so: its Kane energy 2|p|²/m is under 0.01 eV. The first transition at that point whose mean Kane energy is 1 eV or more lies 0.58 eV higher.", "Direct absorption that is under 1 per μm, but can still matter in a thick piece, begins at the least direct gap of 2.84 eV.", "The polarisations' onsets lie close together: their spread, from where one reaches 1 per μm to where all do, is 0.02 eV.", "Up to 10 eV, the mean ε₂, smoothed by 0.1 eV, has peaks of 12 at 3.9 eV and 11 at 6.3 eV.", "The mean index rises by 0.1653 from 656 to 486 nm, for an Abbe number of 10.0, which doesn't count, since with phonons the crystal would absorb some of that light across its indirect gap.", "Sunlight (AM1.5G) offers 9.3 mA/cm² above the band gap of 2.28 eV, of which a film 500 nm thick on a mirror, with no reflection at its front, absorbs 0.9 by direct transitions. With only the radiative loss of a perfect absorber with that gap, a film's efficiency would be 1.5%. With so indirect a gap a real film also absorbs with a phonon's help, as silicon does, and could be far more efficient."]}, "run_times": {"this_property": ["Our DFT code, HSE06 single point with band energies (12 atoms, 36 k-points, bands at 3 k-points): 2.2 min on 16 vCPUs (Intel Xeon).", "Our DFT code, r²SCAN single point with independent-particle optics (12 atoms, 4×4×4 k-mesh, 137 bands, k·p interpolation between the k-points): 2.5 min on 4 vCPUs (Intel Xeon).", "Our DFT code, r²SCAN single point with independent-particle optics (12 atoms, 4×4×4 k-mesh, 1 k-point for the optics, 36 empty bands): 36 s on 4 vCPUs (Intel Xeon).", "Together these used 48 vCPU-minutes."]}}